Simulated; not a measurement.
{"subject": "A step of wet etching: the Ge–Ge bond of GeH(OH)₂–GeH₃, attacked in water by HF₂⁻, with 3 further water molecules", "context": "The cluster is a free molecule that stands for one site of germanium, with no lattice to hold it. The etchant is met in buffered and dilute HF. Clusters and etchants are crossed systematically, so this needn't be a workable etch, and one step's rate isn't a film's etch rate.", "cluster_smiles": "[OH][GeH:1]([OH])[GeH3:2]", "etchant_smiles": "[F-:3].F", "numbered_atoms": "1 is the centre, 2 leaves it, and 3 or an atom like it attacks. Protons on N, O, S and halogens are free to move, so the names are of the starting forms.", "total_charge": -1, "method": {"search": "A learned potential (OrbMol-v2), with a correction for the solvent that we fitted to DFT, searched at random for the complexes, intermediates and saddles, with protons passing directly or by way of the other molecules. It kept only paths on which the named etchant breaks the named bond, though a water may bind the centre too, and which leave the cluster's other bonds whole. So an attack by another of the molecules, on another bond or on a capping group may be faster. Most of that search ran on a quicker network that we taught to copy the potential, which then refined the lowest. All structures are closed shells, so no path by way of radicals, or of the solid's own electrons and holes, was searched.", "structures_and_vibrations": "B3LYP-D4 in PySCF, in a C-PCM continuum of water with SMD's radii (but at least 2 Å for metals), then converged the lowest candidates, followed each saddle downhill to both its ends by relaxations in short steps, and gave the vibrations, by differences of its forces. Its basis is def2-SVP on H to F, and def2-TZVP on heavier atoms without the main groups' f functions, with diffuse functions on N, chalcogens and halogens. Every structure, vibration and energy here is from DFT or beyond. ", "energies": "Final energies are single points by PySCF, in the def2-TZVPD basis with density fitting, in SMD's continuum of water at 25 °C, with SMD18's radii for Br and I and at least 2 Å for each metal. Elements past Kr have def2's scalar-relativistic core potentials, and there is no other relativity, no spin–orbit coupling and no counterpoise correction. The second continuum is C-PCM, with 1.2 times the van der Waals radii (1.32 Å for H, and at least 2.4 Å for metals) and no surface tensions. The values in a vacuum are on the same structures. There most ions with two or more negative charges don't bind their last electrons, which only the basis holds in. CCSD(T) is a composite estimate of its basis limit in a vacuum, with ωB97M-V's solvation energy added: Hartree–Fock in quadruple zeta, MP2's correlation extrapolated from triple and quadruple zeta (both by PySCF), and Psi4's DLPNO-CCSD(T) less its local MP2 in triple zeta, with its normal cut-offs, but for a tight one on pairs and looser ones on triples. The bases are jun-cc-pV(n+d)Z for H, B to F and Al to Cl, cc-pwCVnZ for the d block, and aug-cc-pwCVnZ less its highest diffuse shell for the heavier p block, with core potentials from Cu on. The d block's outer cores and the heavier p block's d shells are correlated, and other cores are frozen. On 14 small reactions of ours, the local approximation was 0.014 eV (0.6% of their mean size) from canonical CCSD(T) on average, and at most 0.04 eV (3%), and bound every complex a little too weakly.", "charges_and_bond_orders": "Charges, Wiberg's bond orders (both in intrinsic atomic orbitals) and frontier levels are ωB97M-V's in SMD. Atoms are numbered by their lines in that point's own structure, and angles are in degrees.", "free_energies": "A free energy adds to each method's energy the zero-point and thermal terms of a rigid rotor and harmonic oscillator, with Grimme's free-rotor entropy for soft modes, at 1 mol/L. Each state is the lowest arrangement that was found for it, with no symmetry number or entropy of conformers, so values are for one bond. Changes of conformer and of hydrogen bonds, the moves of protons away from an intermediate's centre or within the reactants' and products' complexes, and a metal's uptake of water are all taken to be fast.", "barriers_and_rates": "The barrier is the largest rise in free energy along the path, from the separate reactants, their complex, or any intermediate that is reached before that rise's top. B3LYP-D4, with estimated thermal terms, judges which minima off the path are so reached. But where such a minimum seemed deep enough to raise the barrier, and its way in lay within about 30 kJ/mol of that top, ωB97M-V at 25 °C settles it for all methods. Every method's barrier is along the path that is lowest by ωB97M-V, which needn't be its own lowest. Rates are Eyring's, with no tunnelling or recrossing. The continuum is that of pure water at 25 °C at every temperature, which is a rough stand-in for a hot or concentrated bath, and its own entropy is counted in the energy. Bringing molecules together costs a gas's entropy here, so a barrier from the separate reactants probably grows too fast with temperature, by roughly 15 kJ/mol in 100 K, and these rates give no reliable activation energy."}, "known_errors": "These calculations missed their check against measurements, in every method. On 31 measured rates of molecules in water, ωB97M-V's barriers are 13 kJ/mol (17%) off on average, which is over a hundredfold in rate. It orders 49 of 53 clearly different pairs of molecules' rates rightly, but its differences are about as far off as the measured ones are large. Against 19 etch rates of Si, Ge and their compounds, each taken as one site's barrier, it's 27 kJ/mol (30%) off, and orders only 16 of 21 clear pairs rightly, so it doesn't predict selectivities. Its 22 activation energies are 30 kJ/mol (51%) too low on average. No molecule tested an oxidation, fluoride's attack on Si, or any bond of Si or Ge but Si–O, and nothing tested HfO₂, ZrO₂, a low-k film or any III–V compound but AlN. For bonds of Ge, ωB97M-V rightly makes SiGe slower than Si in TMAH, but with a barrier 40 kJ/mol (46%) too high. That of Ge in H₂O₂ is 57 (83%) too high, which wrongly makes it slower than Si there, though it really etches far faster. In our own tests, three new searches in place of the one, with an earlier and less thorough way of following them up, moved 102 barriers by 4 kJ/mol (6%) on average, 13 of them by over 10, and by at most 26. Converging and vibrating the structures again in a triple-zeta basis on every atom moved 21 smaller cases' barriers by 1.2 kJ/mol (1.4%) on average, and by at most 4. The forces leave out the grid's response. Adding it, on a finer grid, moved 34 structures' free energies by 0.3 kJ/mol on average (0.4% of a typical barrier), and by at most 3.", "separate_reactants": {"about": "The zero of every level is the cluster alone at 1 mol/L, and the etchant together with its waters at 1 mol/L, each in the continuum. The etchant's waters are arranged as in a further search, for forms with fewer hydrogen bonds, whose softer vibrations lower the free energy. ", "cluster": {"centre": "Ge2", "centre's_charge": 1.05, "centre's_neighbours": [{"atoms": "Ge2–Ge4", "group": "GeH₃, which leaves", "length_ang": 2.439, "bond_order": 0.94, "charge": 0.25}, {"atoms": "Ge2–O1", "group": "OH", "length_ang": 1.823, "bond_order": 0.74, "charge": -0.89, "hydrogen_bonds_accepted": 0, "angle_from_the_leaving_atom": 111}, {"atoms": "Ge2–O3", "group": "OH", "length_ang": 1.823, "bond_order": 0.74, "charge": -0.89, "hydrogen_bonds_accepted": 0, "angle_from_the_leaving_atom": 111}, {"atoms": "Ge2–H6", "group": "H", "length_ang": 1.534, "bond_order": 0.93, "charge": -0.1, "angle_from_the_leaving_atom": 121}], "highest_filled_eV": -9.793, "lowest_empty_eV": 1.009}, "etchant_with_its_waters": {"molecules": "HF₂⁻ + 3 H₂O", "highest_filled_eV": -11.33, "imaginary_modes_counted_as_real_per_cm": ["52i"]}}, "mechanism": "associative: the centre takes a new group, and the bond breaks afterwards", "lowest_path_found": [{"point": "the reactants' complex", "molecules": "Ge₂H₆O₂ + HF₂⁻ + 3 H₂O", "free_energy_at_25_C_kJ_per_mol": {"ωB97M-V": 30.0, "PBE0-D3(BJ)": 25.9, "r²SCAN-D4": 19.3, "LC-ωPBE-D3(BJ)": 35.0, "ωB97M-V in C-PCM": 21.3}, "energy_without_thermal_terms_by_ωB97M-V_kJ_per_mol": -49.0, "centre": "Ge2", "centre's_charge": 1.04, "centre's_neighbours": [{"atoms": "Ge2–Ge4", "group": "GeH₃, which leaves", "length_ang": 2.438, "bond_order": 0.94, "charge": 0.25}, {"atoms": "Ge2–O1", "group": "OH", "length_ang": 1.821, "bond_order": 0.74, "charge": -0.86, "hydrogen_bonds_accepted": 1, "angle_from_the_leaving_atom": 110}, {"atoms": "Ge2–O3", "group": "OH", "length_ang": 1.819, "bond_order": 0.75, "charge": -0.87, "hydrogen_bonds_accepted": 1, "angle_from_the_leaving_atom": 110}, {"atoms": "Ge2–H11", "group": "H", "length_ang": 1.535, "bond_order": 0.93, "charge": -0.1, "angle_from_the_leaving_atom": 121}]}, {"point": "saddle 1", "what": "Between the two ends of its descents, Ge2–F5 forms.", "unstable_mode_per_cm": "51i", "that_mode_mostly_changes": ["Ge2–F5"], "free_energy_at_25_C_kJ_per_mol": {"ωB97M-V": 51.3, "PBE0-D3(BJ)": 53.9, "r²SCAN-D4": 47.6, "LC-ωPBE-D3(BJ)": 55.8, "ωB97M-V in C-PCM": 51.1}, "energy_without_thermal_terms_by_ωB97M-V_kJ_per_mol": -18.2, "centre": "Ge2", "centre's_charge": 1.04, "centre's_neighbours": [{"atoms": "Ge2–Ge4", "group": "GeH₃, which leaves", "length_ang": 2.428, "bond_order": 0.95, "charge": 0.27}, {"atoms": "Ge2–O1", "group": "OH", "length_ang": 1.847, "bond_order": 0.69, "charge": -0.86, "hydrogen_bonds_accepted": 1, "angle_from_the_leaving_atom": 102}, {"atoms": "Ge2–O3", "group": "OH", "length_ang": 1.858, "bond_order": 0.64, "charge": -0.8, "hydrogen_bonds_accepted": 1, "angle_from_the_leaving_atom": 113}, {"atoms": "Ge2–F5", "group": "F", "length_ang": 2.514, "bond_order": 0.12, "charge": -0.69, "hydrogen_bonds_accepted": 2, "angle_from_the_leaving_atom": 83}, {"atoms": "Ge2–H11", "group": "H", "length_ang": 1.533, "bond_order": 0.91, "charge": -0.09, "angle_from_the_leaving_atom": 126}], "other_imaginary_modes_counted_as_real_per_cm": ["3i"]}, {"point": "intermediate 1", "what": "an adduct", "molecules": "Ge₂H₆O₂F⁻ + HF + 3 H₂O", "free_energy_at_25_C_kJ_per_mol": {"ωB97M-V": 46.1, "PBE0-D3(BJ)": 47.4, "r²SCAN-D4": 38.6, "LC-ωPBE-D3(BJ)": 50.8, "ωB97M-V in C-PCM": 36.5}, "energy_without_thermal_terms_by_ωB97M-V_kJ_per_mol": -26.1, "centre": "Ge2", "centre's_charge": 1.07, "centre's_neighbours": [{"atoms": "Ge2–Ge4", "group": "GeH₃, which leaves", "length_ang": 2.436, "bond_order": 0.93, "charge": 0.24}, {"atoms": "Ge2–O1", "group": "OH", "length_ang": 1.997, "bond_order": 0.47, "charge": -0.81, "hydrogen_bonds_accepted": 1, "angle_from_the_leaving_atom": 93}, {"atoms": "Ge2–O3", "group": "OH", "length_ang": 1.844, "bond_order": 0.68, "charge": -0.85, "hydrogen_bonds_accepted": 1, "angle_from_the_leaving_atom": 118}, {"atoms": "Ge2–F5", "group": "F", "length_ang": 1.991, "bond_order": 0.37, "charge": -0.67, "hydrogen_bonds_accepted": 1, "angle_from_the_leaving_atom": 92}, {"atoms": "Ge2–H11", "group": "H", "length_ang": 1.536, "bond_order": 0.9, "charge": -0.12, "angle_from_the_leaving_atom": 127}]}, {"point": "saddle 2", "what": "Between the two ends of its descents, Ge2–Ge4 breaks.", "unstable_mode_per_cm": "65i", "that_mode_mostly_changes": ["Ge2–Ge4"], "free_energy_at_25_C_kJ_per_mol": {"ωB97M-V": 130.3, "PBE0-D3(BJ)": 127.5, "r²SCAN-D4": 117.7, "LC-ωPBE-D3(BJ)": 152.1, "ωB97M-V in C-PCM": 114.8}, "energy_without_thermal_terms_by_ωB97M-V_kJ_per_mol": 55.7, "centre": "Ge2", "centre's_charge": 1.51, "centre's_neighbours": [{"atoms": "Ge2–Ge4", "group": "GeH₃, which leaves", "length_ang": 3.516, "bond_order": 0.11, "charge": -0.37}, {"atoms": "Ge2–O1", "group": "OH", "length_ang": 1.797, "bond_order": 0.74, "charge": -0.84, "hydrogen_bonds_accepted": 1, "angle_from_the_leaving_atom": 71}, {"atoms": "Ge2–O3", "group": "OH", "length_ang": 1.778, "bond_order": 0.79, "charge": -0.86, "hydrogen_bonds_accepted": 1, "angle_from_the_leaving_atom": 92}, {"atoms": "Ge2–F6", "group": "F", "length_ang": 1.786, "bond_order": 0.6, "charge": -0.6, "hydrogen_bonds_accepted": 0, "angle_from_the_leaving_atom": 167}, {"atoms": "Ge2–H11", "group": "H", "length_ang": 1.519, "bond_order": 0.88, "charge": -0.08, "angle_from_the_leaving_atom": 75}]}, {"point": "intermediate 2", "what": "an intermediate with the bond broken and a new group on the centre", "molecules": "GeH₃O₂F + GeH₃⁻ + HF + 3 H₂O", "free_energy_at_25_C_kJ_per_mol": {"ωB97M-V": 125.0, "PBE0-D3(BJ)": 120.5, "r²SCAN-D4": 109.9, "LC-ωPBE-D3(BJ)": 145.4, "ωB97M-V in C-PCM": 112.6}, "energy_without_thermal_terms_by_ωB97M-V_kJ_per_mol": 54.0, "centre": "Ge2", "centre's_charge": 1.56, "centre's_neighbours": [{"atoms": "Ge2–Ge4", "group": "GeH₃, which leaves", "length_ang": 4.113, "bond_order": 0, "charge": -0.37}, {"atoms": "Ge2–O1", "group": "OH", "length_ang": 1.782, "bond_order": 0.77, "charge": -0.85, "hydrogen_bonds_accepted": 1, "angle_from_the_leaving_atom": 51}, {"atoms": "Ge2–O3", "group": "OH", "length_ang": 1.778, "bond_order": 0.78, "charge": -0.86, "hydrogen_bonds_accepted": 1, "angle_from_the_leaving_atom": 99}, {"atoms": "Ge2–F6", "group": "F", "length_ang": 1.773, "bond_order": 0.62, "charge": -0.59, "hydrogen_bonds_accepted": 0, "angle_from_the_leaving_atom": 151}, {"atoms": "Ge2–H11", "group": "H", "length_ang": 1.521, "bond_order": 0.88, "charge": -0.08, "angle_from_the_leaving_atom": 81}]}, {"point": "saddle 3", "what": "Between the two ends of its descents, H12 moves from O3 to Ge4 and H16 moves from F6 to O3.", "unstable_mode_per_cm": "1029i", "that_mode_mostly_changes": ["O3–H12", "Ge4–H12"], "free_energy_at_25_C_kJ_per_mol": {"ωB97M-V": 127.0, "PBE0-D3(BJ)": 120.0, "r²SCAN-D4": 101.8, "LC-ωPBE-D3(BJ)": 142.7, "ωB97M-V in C-PCM": 117.0}, "energy_without_thermal_terms_by_ωB97M-V_kJ_per_mol": 66.9, "centre": "Ge2", "centre's_charge": 1.54, "centre's_neighbours": [{"atoms": "Ge2–Ge4", "group": "GeH₃, which leaves", "length_ang": 4.229, "bond_order": 0, "charge": -0.17}, {"atoms": "Ge2–O1", "group": "OH", "length_ang": 1.762, "bond_order": 0.86, "charge": -0.88, "hydrogen_bonds_accepted": 0, "angle_from_the_leaving_atom": 144}, {"atoms": "Ge2–O3", "group": "OH", "length_ang": 1.782, "bond_order": 0.76, "charge": -0.82, "hydrogen_bonds_accepted": 1, "angle_from_the_leaving_atom": 40}, {"atoms": "Ge2–F5", "group": "F", "length_ang": 1.798, "bond_order": 0.57, "charge": -0.58, "hydrogen_bonds_accepted": 1, "angle_from_the_leaving_atom": 71}, {"atoms": "Ge2–H11", "group": "H", "length_ang": 1.517, "bond_order": 0.9, "charge": -0.07, "angle_from_the_leaving_atom": 102}], "other_changing_bonds": [{"atoms": "O3–H12", "length_ang": 1.181, "bond_order": 0.44}, {"atoms": "O3–H16", "length_ang": 1.24, "bond_order": 0.4}, {"atoms": "Ge4–H12", "length_ang": 1.915, "bond_order": 0.47}, {"atoms": "F6–H16", "length_ang": 1.117, "bond_order": 0.43}]}, {"point": "the products' complex", "molecules": "GeH₃O₂F₂⁻ + GeH₄ + 3 H₂O", "free_energy_at_25_C_kJ_per_mol": {"ωB97M-V": -6.3, "PBE0-D3(BJ)": 13.5, "r²SCAN-D4": -8.6, "LC-ωPBE-D3(BJ)": 6.2, "ωB97M-V in C-PCM": -16.8}, "energy_without_thermal_terms_by_ωB97M-V_kJ_per_mol": -75.4, "centre": "Ge2", "centre's_charge": 1.53, "centre's_neighbours": [{"atoms": "Ge2–Ge4", "group": "GeH₄, which leaves", "length_ang": 4.458, "bond_order": 0, "charge": 0.39}, {"atoms": "Ge2–O1", "group": "OH", "length_ang": 1.815, "bond_order": 0.7, "charge": -0.85, "hydrogen_bonds_accepted": 1}, {"atoms": "Ge2–O3", "group": "OH", "length_ang": 1.815, "bond_order": 0.7, "charge": -0.85, "hydrogen_bonds_accepted": 1}, {"atoms": "Ge2–F5", "group": "F", "length_ang": 1.902, "bond_order": 0.43, "charge": -0.64, "hydrogen_bonds_accepted": 1}, {"atoms": "Ge2–F6", "group": "F", "length_ang": 1.893, "bond_order": 0.45, "charge": -0.67, "hydrogen_bonds_accepted": 0}, {"atoms": "Ge2–H11", "group": "H", "length_ang": 1.526, "bond_order": 0.86, "charge": -0.13}], "imaginary_modes_counted_as_real_per_cm": ["44i"]}], "barrier": {"at_25_C_kJ_per_mol": {"ωB97M-V": 130.3, "PBE0-D3(BJ)": 127.5, "r²SCAN-D4": 117.7, "LC-ωPBE-D3(BJ)": 152.1, "ωB97M-V in C-PCM": 117.0}, "range_over_the_methods_kJ_per_mol": 35.1, "that_range_as_percent_of_ωB97M-V's_barrier": 27, "by_ωB97M-V_it_runs": "from the separate reactants to saddle 2", "its_parts_by_ωB97M-V_kJ_per_mol": {"energy_in_a_vacuum": -46.4, "the_continuum": 102.1, "zero_point_energy": 9.6, "thermal_enthalpy": -8.1, "minus_T_times_entropy": 73.2}, "the_same_rise_by_the_structures'_B3LYP-D4_kJ_per_mol": 145.5}, "rates": [{"celsius": 25, "barrier_by_ωB97M-V_kJ_per_mol": 130.3, "log10_of_the_rate_per_second_with_1_mol_per_L_of_etchant": {"ωB97M-V": -10.0, "PBE0-D3(BJ)": -9.5, "r²SCAN-D4": -7.8, "LC-ωPBE-D3(BJ)": -13.9, "ωB97M-V in C-PCM": -7.7}, "log10_of_the_dilute_rate_constant_from_the_separate_reactants_by_ωB97M-V_L_per_mol_s": -10.0}, {"celsius": 80, "barrier_by_ωB97M-V_kJ_per_mol": 143.2, "log10_of_the_rate_per_second_with_1_mol_per_L_of_etchant": {"ωB97M-V": -8.3, "PBE0-D3(BJ)": -7.9, "r²SCAN-D4": -6.4, "LC-ωPBE-D3(BJ)": -11.5, "ωB97M-V in C-PCM": -6.3}}], "net_reaction": {"about": "That bond's reaction with the neutral reagent, between separate molecules in the continuum with no explicit water, each at 1 mol/L but for water, which is pure. Against eight measured equilibria, ωB97M-V's net reactions are 28 kJ/mol (109%) too favourable for the four in which HF replaces a borate's OH, and 6 (47%) off on average for the rest. Against the NBS tables (Wagman et al., J. Phys. Chem. Ref. Data 11, Suppl. 2, 1982), ωB97M-V in SMD hydrates a lone HF 14 kJ/mol (43%) too weakly, and a water 4 kJ/mol (16%) too strongly, which by itself makes the side with HF too high.", "smiles": "F + [OH][GeH]([OH])[GeH3] >> [GeH4] + [OH][GeH]([OH])[F]", "free_energy_at_25_C_kJ_per_mol": {"ωB97M-V": -50.1, "PBE0-D3(BJ)": -37.2, "r²SCAN-D4": -51.2, "LC-ωPBE-D3(BJ)": -47.0, "CCSD(T)": -43.2, "ωB97M-V in C-PCM": -51.4}, "energy_without_thermal_terms_by_ωB97M-V_kJ_per_mol": -40.7}, "other_saddles_or_held_points": {"about": "These are the structures' own B3LYP-D4 energies, with no thermal terms, above the reactants' complex. None is on the paths above.", "list": [{"between": ["the reactants' complex", "an adduct"], "is_a_saddle": true, "energy_kJ_per_mol": 55.1, "changing_bonds_ang": ["O–H 1.15", "Ge–O 2.36", "F–H 1.21"]}, {"between": ["an adduct", "a side reaction's product"], "is_a_saddle": true, "energy_kJ_per_mol": 67.1, "changing_bonds_ang": ["O–Ge 2.33", "F–H 1.31", "O–H 1.09", "O–H 1.19", "O–H 1.23"]}, {"between": ["the reactants' complex", "intermediate 2"], "is_a_saddle": true, "energy_kJ_per_mol": 141.9, "changing_bonds_ang": ["Ge–Ge 3.56", "F–H 1.01", "O–H 1.42"]}]}, "starts_in_the_search": 8759, "series": ["Ge–GeH₃, with H or OH on the centre, in which what changes is the number of OH groups on the centre", "GeH(OH)₂–GeH₃ with each etchant"], "structures_ang": {"the separate cluster": ["O -1.047 -1.792 -0.688", "Ge -0.960 -0.060 -0.128", "O -1.459 -0.061 1.626", "Ge 1.295 0.834 -0.391", "H -0.234 -2.281 -0.481", "H -2.161 0.590 -0.828", "H -0.713 -0.266 2.212", "H 1.329 2.286 0.114", "H 2.259 -0.032 0.440", "H 1.692 0.783 -1.876"], "the reactants' complex": ["O -1.400 -1.001 -0.943", "Ge 0.314 -1.597 -0.798", "O 0.935 -1.076 0.831", "Ge 1.685 -0.627 -2.565", "F -0.572 2.379 0.971", "F -1.538 1.709 -1.004", "O -2.974 -1.224 1.346", "O -0.864 0.181 2.580", "O 1.927 1.480 0.653", "H -1.442 -0.022 -1.036", "H 0.144 -3.118 -0.682", "H 1.389 -0.197 0.769", "H 1.335 -1.297 -3.906", "H 1.394 0.881 -2.650", "H 3.174 -0.854 -2.247", "H -1.092 2.036 -0.079", "H -2.497 -1.240 0.485", "H -2.352 -0.713 1.909", "H -0.837 1.032 2.089", "H -0.244 -0.381 2.062", "H 2.469 1.745 1.411", "H 1.047 1.904 0.802"], "saddle 1": ["O -2.546 0.723 -0.469", "Ge -1.168 -0.226 0.311", "O -0.709 -1.263 -1.161", "Ge 0.451 1.514 0.808", "F 0.743 -1.736 0.937", "F 0.033 -0.181 -3.188", "O 3.122 -1.163 0.044", "O 0.737 -1.461 3.526", "O -1.516 2.140 -2.612", "H -3.313 0.164 -0.673", "H -1.853 -1.135 1.339", "H 0.002 -1.834 -0.806", "H 1.082 1.267 2.187", "H -0.256 2.881 0.794", "H 1.539 1.483 -0.279", "H -0.268 -0.641 -2.326", "H 2.211 -1.369 0.390", "H 3.077 -0.228 -0.204", "H 0.745 -1.571 2.537", "H 0.763 -0.501 3.656", "H -1.955 1.689 -1.855", "H -0.918 1.451 -2.957"], "intermediate 1": ["O 1.349 1.371 1.729", "Ge 1.546 -0.093 0.386", "O 0.221 -1.011 1.281", "Ge 0.886 1.329 -1.479", "F 1.710 -1.692 -0.790", "F 1.938 0.889 3.972", "O -2.095 0.380 1.016", "O -2.498 -0.478 -1.563", "O -0.599 -2.528 -1.930", "H 0.470 1.780 1.711", "H 2.972 -0.350 0.896", "H 0.069 -1.860 0.834", "H 0.491 0.505 -2.717", "H 2.065 2.252 -1.851", "H -0.303 2.213 -1.053", "H 1.658 1.103 2.960", "H -1.827 1.311 0.994", "H -1.251 -0.119 1.175", "H -3.392 -0.849 -1.609", "H -2.408 -0.143 -0.636", "H 0.242 -2.206 -1.536", "H -1.244 -1.800 -1.789"], "saddle 2": ["O 0.574 1.588 -0.880", "Ge -1.000 0.905 -1.413", "O -1.195 -0.793 -0.923", "Ge -1.315 2.002 1.913", "F 2.214 -1.214 1.524", "F -0.611 0.664 -3.140", "O 2.405 -0.445 -0.722", "O 0.893 -2.280 -2.008", "O -0.518 -1.466 1.584", "H 0.398 1.896 0.044", "H -2.244 1.775 -1.409", "H -0.953 -0.992 0.028", "H -2.858 2.416 1.898", "H -1.530 0.758 2.909", "H -0.901 3.016 3.075", "H 0.062 -1.833 -1.721", "H 1.943 -1.137 -1.271", "H 2.317 -0.868 0.532", "H 1.815 0.349 -0.789", "H 0.886 -2.229 -2.976", "H 0.461 -1.395 1.630", "H -0.844 -0.715 2.117"], "intermediate 2": ["O 0.177 1.474 -0.896", "Ge -1.179 0.587 -1.637", "O -1.130 -1.133 -1.187", "Ge -0.921 2.237 2.122", "F 1.945 -1.099 1.647", "F -0.680 0.503 -3.336", "O 2.298 -0.213 -0.537", "O 1.279 -2.216 -2.039", "O -0.775 -1.419 1.457", "H -0.090 1.818 0.019", "H -2.544 1.254 -1.569", "H -1.021 -1.255 -0.197", "H -2.160 3.182 2.480", "H -1.619 0.910 2.707", "H -0.114 2.545 3.466", "H 0.362 -1.920 -1.828", "H 2.036 -0.949 -1.154", "H 2.120 -0.700 0.686", "H 1.589 0.470 -0.666", "H 1.361 -2.118 -3.000", "H 0.196 -1.347 1.586", "H -1.129 -0.610 1.876"], "saddle 3": ["O 0.025 -2.385 -2.058", "Ge 0.214 -2.298 -0.308", "O -0.976 -1.181 0.409", "Ge -0.203 0.259 3.034", "F 1.781 -1.462 -0.023", "F -1.982 0.534 -0.856", "O 1.812 1.097 -1.348", "O -0.239 0.135 -2.970", "O -0.192 2.455 0.012", "H -0.079 -1.477 -2.466", "H 0.318 -3.660 0.351", "H -0.684 -0.685 1.440", "H 1.139 -0.114 3.779", "H -1.164 0.349 4.284", "H 0.068 1.812 2.843", "H -1.511 -0.296 -0.276", "H 1.940 0.273 -0.844", "H 1.174 1.620 -0.806", "H -0.976 0.375 -2.372", "H 0.551 0.515 -2.514", "H -0.108 2.284 0.967", "H -0.909 1.851 -0.278"], "the products' complex": ["O -0.405 1.832 -0.894", "Ge -0.501 1.671 0.911", "O -0.206 0.008 1.574", "Ge -2.732 -1.837 -0.699", "F 1.380 1.947 0.956", "F -2.353 1.299 0.785", "O 3.579 0.414 0.881", "O 1.220 -0.084 -2.152", "O 1.663 -1.547 0.232", "H -1.292 1.708 -1.268", "H -0.729 2.875 1.820", "H -1.534 -1.177 -1.396", "H -2.966 -3.238 -1.297", "H -3.993 -0.981 -0.905", "H -2.447 -1.977 0.807", "H -1.051 -0.467 1.631", "H 4.093 0.680 0.103", "H 2.804 1.023 0.893", "H 1.398 -0.680 -1.391", "H 0.656 0.617 -1.757", "H 0.950 -1.064 0.713", "H 2.463 -1.023 0.455"]}, "run_times": ["search by a learned potential (OrbMol-v2) plus a model of solvation, 2 runs (12 to 22 atoms): 333 to 1,425 s each on 16 vCPUs (AMD EPYC).", "convergence of saddles, with the descents to their ends, by B3LYP-D4 in C-PCM water, in PySCF, 9 runs (22 atoms): 62 to 623 s each on 8 vCPUs (AMD EPYC).", "relaxation of the lowest candidates by B3LYP-D4 in C-PCM water, in PySCF, 4 runs (22 atoms): 347 to 390 s each on 8 vCPUs (AMD EPYC).", "vibrations by B3LYP-D4 in C-PCM water, in PySCF, 7 runs (22 atoms): 498 to 648 s each on 16 vCPUs (AMD EPYC, Intel Xeon).", "search by a learned potential (OrbMol-v2) plus a model of solvation, 4 runs (2 to 10 atoms): 11 to 240 s each on 4 vCPUs (AMD EPYC).", "relaxation of the lowest candidates by B3LYP-D4 in C-PCM water, in PySCF, 5 runs (2 to 12 atoms): 12 to 159 s each on 4 vCPUs (AMD EPYC).", "vibrations by B3LYP-D4 in C-PCM water, in PySCF, 5 runs (2 to 12 atoms): 7 to 189 s each on 4 vCPUs (AMD EPYC).", "def2-TZVPD single points in PySCF, in four functionals in SMD water, and in ωB97M-V also in C-PCM and a vacuum, 12 runs (2 to 22 atoms): 11 to 786 s each on 4 vCPUs (AMD EPYC, Intel Xeon)."]}